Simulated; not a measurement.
{"formula": "LaRhPdSn2", "space_group": "P4/nmm", "property": "Mössbauer parameters", "of": {"nucleus": "119Sn"}, "method": {"name": "r²SCAN", "program": "dft", "known_error": "In our tests its isomer shifts missed 27 measured ones by 0.12 mm/s on average, and its splittings were typically a quarter off, and too large for tin(II)."}, "notes": ["The parameters are for atoms at rest. Velocities are for the γ ray of 23.87 keV. The splitting has the sign of eQVzz, for the excited level's tabulated quadrupole moment Q of −132 mb (Stone, IAEA, INDC(NDS)-0833, 2021). A site's number counts its element's sites in the structure's order.", "The isomer shift is against CaSnO₃ or SnO₂, from the density at the nucleus by a straight line that is fitted to the measured shifts of 27 sites. How well it ranks similar crystals hasn't been tested.", "Spin–orbit coupling is left out, which can move the gradients at and beside Sn. In our tests it moved some heavy elements' by next to nothing, and Bi's in Bi₂Se₃ by over half."], "caution": "The crystal's structure or ground state is in some doubt; see the notes after the results.", "structure": {"origin_choice": 2, "cell": {"a": 4.497, "c": 10.988}, "sites": [["La", "2c", 0.25, 0.25, 0.2439], ["Rh", "2a", 0.75, 0.25, 0], ["Pd", "2c", 0.25, 0.25, 0.6363], ["Sn", "2b", 0.75, 0.25, 0.5], ["Sn", "2c", 0.25, 0.25, 0.8755]], "relaxed_in": "r²SCAN", "starting_structure": "a calculated one from the Open Quantum Materials Database"}, "values": {"sites": {"Sn1": {"isomer_shift_mm_per_s": 1.77, "quadrupole_splitting_mm_per_s": 1.22, "Vzz_1e21_V_per_m2": -14.8, "asymmetry": 0, "Vzz_axis": "along c"}, "Sn2": {"isomer_shift_mm_per_s": 1.66, "quadrupole_splitting_mm_per_s": 0.25, "Vzz_1e21_V_per_m2": -3.02, "asymmetry": 0, "Vzz_axis": "along c (towards a neighbouring Pd)"}}, "mean_isomer_shift_mm_per_s": 1.72}, "ground_state": {"method": "r²SCAN", "program": "dft", "energy_above_hull_meV_per_atom": 9, "magnetic_order": "none"}, "notes_on_the_results": {"notes": ["By Löwdin's projections, Sn1's valence shell holds 1.37 s and 2.81 p electrons, of which the p orbital along the axis of Vzz holds 1.09 electrons, and the two across it 0.86 each on average; Sn2's valence shell holds 1.35 s and 2.85 p electrons, of which the p orbital along the axis of Vzz holds 0.98 electrons, and the two across it 0.94 each on average. These counts move charge from anions to cations, so they compare only between sites with like neighbours, and to about 0.03 electron. In our tests such counts followed large changes of a gradient, but not always those of about 10%. In a few test crystals an s electron was worth about +3.6 mm/s of shift, and a p electron −0.4.", "The remaining notes are on the crystal's structure and ground state.", "The crystal lies 9 meV per atom above another structure of this formula, one from OQMD in space group P2_1/m."]}, "run_times": {"this_property": ["r²SCAN single point with electric field gradients (10 atoms, 1,690 k-points): 36 s on 16 vCPUs (Intel Xeon).", "r²SCAN single point with electric field gradients (10 atoms, 784 k-points): 65 s on 4 vCPUs (Intel Xeon).", "r²SCAN single point (10 atoms, 384 k-points): 41 s on 4 vCPUs (Intel Xeon).", "Together these used 17 vCPU-minutes."]}}